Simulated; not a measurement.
{"formula": "Sr2RhGa", "space_group": "R3m", "property": "one free layer's structure and bands, and the energy to peel it off the crystal", "method": {"name": "r²SCAN+rVV10", "program": "dft", "known_error": "In our tests its exfoliation energies lay within the wide scatter of measurements for three crystals and 35% under the one measurement for a fourth, and of gapless layers only graphene has been compared, whose work function it put 0.3 eV too low."}, "notes": ["Energies are for each Å² that the layer has in the crystal.", "The layer's values leave out spin–orbit coupling.", "The layer was relaxed with about 14 Å of vacuum between its images, keeping its symmetry, and wasn't tested for distortions or unstable vibrations. Its cell is converged to about 0.3% by its stress, with any steps made between relaxations in fixed cells.", "The space group and the ground state are the bulk crystal's, as are the sizes of the errors in the later notes, though their warnings about the method hold for the layer too."], "caution": "Some of these results are doubtful; see the notes after them.", "values": {"exfoliation_energy_meV_per_Å2": 44.4, "exfoliation_energy_meV_per_atom": 176, "layer_band_gap_eV": 0.0, "layer_states_at_fermi_level_per_eV_per_atom": 0.57, "layer_work_function_eV": 2.85, "layer_magnetic_order": "none", "layer_thickness_between_outermost_nuclei_Å": 3.99, "layer_strain_when_freed_percent": 1.5, "layer_spacing_in_the_crystal_Å": 8.16, "shortest_contact_between_layers_Å": 4.66}, "structure": {"free_layer": {"layer_group_in_its_standard_setting": "p-6m2", "cell": {"a": 4.346, "b": 4.346, "gamma": 120.0}, "columns": ["element", "x", "y", "height_Å"], "atoms": [["Sr", 0.0, 0.0, -1.995], ["Sr", 0.0, 0.0, 1.995], ["Rh", 0.3333, 0.6667, 0.0], ["Ga", 0.6667, 0.3333, 0.0]], "relaxed_in": "r²SCAN+rVV10"}, "bulk_crystal": {"cell": {"a": 4.282, "c": 24.484}, "sites": [["Sr", "3a", 0, 0, 0], ["Sr", "3a", 0, 0, 0.1721], ["Rh", "3a", 0, 0, 0.4191], ["Ga", "3a", 0, 0, 0.7528]], "relaxed_in": "r²SCAN+rVV10", "starting_structure": "a calculated one from the Alexandria database"}}, "ground_state": {"method": "r²SCAN+rVV10", "program": "dft", "energy_above_hull_meV_per_atom": 17, "magnetic_order": "none"}, "notes_on_the_results": {"notes": ["Those differ slightly, which adds to the error of any difference between the runs, and can by itself fail a check.", "The shortest contact between the crystal's layers is Sr–Sr, which may be partly a chemical bond, unlike those in the van der Waals crystals of our tests."]}, "run_times": {"this_property": ["r²SCAN+rVV10 single point (4 atoms, 1,352 k-points): 55 s on 4 vCPUs (AMD EPYC).", "r²SCAN+rVV10 single point (4 atoms, 1,352 k-points): 21 s on 16 vCPUs (AMD EPYC).", "r²SCAN+rVV10 single point, 4 runs (4 atoms, 169 k-points, cell with vacuum): from 19 s to 76 s (spin-polarised) on 4 vCPUs (AMD EPYC), summing to 3.2 min.", "r²SCAN+rVV10 relaxation in a fixed cell, 3 runs (4 atoms, 169 k-points, cell with vacuum): from 37 s (3 steps) to 60 s (4 steps) on 4 vCPUs (AMD EPYC), summing to 2.5 min.", "r²SCAN+rVV10 single point with band energies (4 atoms, 169 k-points, bands at 90 k-points, cell with vacuum): 39 s on 4 vCPUs (AMD EPYC).", "Together these used 35 vCPU-minutes."]}}